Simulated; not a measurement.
{"material": "amorphous SiO₂/largely crystalline HfO₂ with an oxide layer of Hg, at 3.6×10¹⁴ cations/cm²", "family": "thinner and thicker dipole layers between amorphous silica and largely crystalline hafnia", "design": {"dopant": "Hg", "codopant": null, "share": 50, "cations": 4}, "added_cations_1e14_per_cm2": {"Hg": 3.63}, "method": "Learned potentials made this structure. NEP89 quenched the two films, and PET-MAD relaxed them, and then, with every mass set to 25 u, melted the middle of the stack at 5000 K, held it at 3200 K for 4.5 ps, cooled it to 1400 K in 9 ps and then to 100 K, and relaxed it. r²SCAN at 500 eV (PAW, Γ point, dipole correction) then relaxed it for up to 12 steps, towards 0.12 eV/Å. Atoms tagged 0 stayed where the potentials put them, and those tagged 2 moved as one body. The undoped stacks' and crystalline oxides' values were calculated beforehand in the DFT code, with the same PAW files. A threshold shift is the vacuum step of a blank, which is the same stack with a layer of HfO₂, less this stack's. The blank's layer has as many cations as this one. What HSE06 adds to the blank is taken from a blank with eight. No cell was tested for whether bonds still join the silica to the hafnia.", "check_against_measurements": "At this dose the method failed its check. With La, Al and Y, mean shifts from the blank were 0.165 V off, where predicting no shift gives 0.166, though the three came out in the measured order. From the stack with no layer, which wasn't the check's zero, they were 0.05 V off. The measured values were interpolated or scaled from other doses, and the other elements and quantities are unchecked at this one. No measured shift was compared for Hg.", "limits": "There is no silicon channel, gate metal or fixed charge, and the layer was put at the interface by hand. The potentials have no explicit long-range electrostatics. PET-MAD's energies favour large dipoles more than r²SCAN's do, so it probably exaggerates differences between layers. The slab's free faces can set its gap. The melt's height is fixed by an assumed volume for each oxide, which the added thickness mostly repeats.", "note": "This is one small glass. Its step scatters from glass to glass by 0.6 to 1.2 V, depending on the layer, so only the mean of many is a prediction. A state's shares are as the DFT code divides it among the atoms, and another division would give other shares.", "zero_of_the_shifts": "The blank only adds HfO₂ to HfO₂, which should shift nothing, yet its vacuum step lies 0.21 ± 0.05 V from that of the stack with no layer, for an unknown cause. So the zero of these shifts is unsure by about that much, and those from the blank were mostly more negative than the measured ones.", "threshold_shift_of_all_cells_V": {"mean": -0.625, "standard_error": 0.087, "cells": 96, "mean_from_the_stack_with_no_layer": -0.365}, "left_out_of_the_mean_because": "the gap was under 0.2 eV", "r2SCAN": {"vacuum_step_hafnia_less_silica_eV": -2.361, "slab_gap_eV": 0.042, "highest_filled_state_shares": {"O": 0.94, "Si": 0.05, "Hf": 0.0, "Hg": 0.0}, "lowest_empty_state_shares": {"O": 0.46, "Si": 0.02, "Hf": 0.05, "Hg": 0.47}, "threshold_shift_V": 1.301, "largest_force_left_eV_per_angstrom": 1.077, "dopants": {"Hg": {"effective_coordination_number": 2.41, "oxygen_bond_angstrom": 2.107, "share_of_its_oxygens_on_Si": 0.5, "share_of_its_oxygens_on_Hf": 0.9}}, "Si_O_Si_bridges": 40, "oxygens_on_one_Si": 17, "O_O_bonds": 0}, "structure_from_the_learned_potentials": {"cell_angstrom": [10.5, 10.5, 28.0], "elements": "O O Si O O O O Si Si O O Si O O O Si O O Si Si Si O O Si O O O Si O O Si Si O O O O O Si Si O O O Si Si O O Si O O Si O O O O O O O O O Si O Si Si O O O O Si Si O O Si Hf O O O Hf Hf O O O Hf O Hf O Hf Hf O O Hf Hf O O O O Hf O O O O Hf Hf O Hf Hf O O O O O O O O O Hf Hf Hf Hf O O O O O Hf O O Hf O O O O Hf O O O Hf Hf O O O Hf O O O O O Hg O Hg O Hg Hg", "tags": "10001011101011000110110111110011001110110101000100010101111001010000100011221212111121222222212221121212211211221112122212211111111212221122122111111111", "positions_angstrom": [[0.351, 2.325, 12.419], [0.514, 7.755, 8.051], [7.578, 5.099, 6.09], [5.448, 2.96, 7.444], [1.666, 9.146, 15.105], [6.96, 9.418, 5.873], [9.074, 6.778, 12.22], [9.441, 3.154, 12.488], [2.894, 0.387, 9.604], [1.35, 4.02, 5.505], [3.69, 9.549, 13.45], [0.034, 3.964, 6.49], [1.632, 1.085, 10.375], [5.396, 8.496, 12.104], [3.249, 5.728, 5.736], [6.077, 6.374, 8.344], [7.47, 6.648, 5.516], [9.879, 6.259, 9.778], [0.734, 0.908, 11.713], [3.808, 7.034, 6.5], [8.311, 0.461, 11.884], [7.833, 10.043, 13.089], [5.039, 7.69, 5.671], [8.042, 7.103, 15.341], [1.055, 5.928, 11.835], [9.838, 0.173, 11.455], [7.676, 2.626, 9.351], [5.119, 4.865, 10.786], [6.71, 7.757, 7.777], [0.316, 5.029, 7.681], [7.822, 1.07, 9.172], [3.869, 9.016, 11.857], [4.504, 6.445, 7.874], [2.979, 3.756, 7.577], [5.535, 1.002, 13.092], [3.814, 10.178, 10.749], [9.082, 3.915, 13.835], [4.164, 3.02, 8.401], [9.971, 5.81, 11.328], [1.51, 10.411, 12.703], [4.05, 3.232, 5.253], [2.007, 6.165, 9.466], [5.555, 2.891, 5.838], [2.293, 10.273, 14.103], [9.461, 0.794, 8.684], [3.743, 1.508, 8.809], [9.966, 0.881, 7.154], [7.491, 0.195, 10.532], [0.534, 10.145, 6.842], [2.902, 4.169, 5.986], [2.411, 9.718, 8.581], [5.982, 6.052, 9.95], [6.595, 4.036, 5.326], [8.187, 2.068, 12.35], [0.008, 2.388, 6.878], [7.043, 7.856, 14.347], [6.027, 4.231, 11.925], [3.757, 5.552, 11.412], [2.771, 7.897, 11.461], [0.559, 6.25, 8.692], [9.084, 4.483, 5.924], [3.865, 0.372, 18.792], [1.488, 8.949, 7.495], [4.537, 3.806, 9.736], [8.576, 0.774, 6.344], [6.12, 1.372, 5.662], [6.996, 5.216, 7.625], [7.029, 0.372, 6.599], [2.413, 6.362, 11.03], [2.605, 8.134, 6.61], [6.599, 0.377, 8.223], [6.583, 7.89, 6.152], [1.579, 1.989, 16.606], [2.675, 7.548, 17.03], [6.534, 5.548, 22.739], [1.615, 0.3, 20.933], [1.747, 9.276, 17.243], [2.726, 9.047, 21.215], [2.847, 5.479, 19.202], [9.392, 3.798, 20.734], [8.102, 0.379, 17.163], [7.057, 2.145, 17.179], [5.438, 0.364, 18.329], [9.541, 3.857, 18.646], [4.092, 2.05, 22.703], [9.529, 4.721, 15.593], [0.14, 0.296, 22.32], [4.145, 0.3, 20.739], [9.34, 2.049, 22.694], [2.729, 2.049, 21.224], [7.976, 5.547, 21.211], [9.339, 5.552, 22.69], [6.536, 9.043, 22.74], [0.348, 0.296, 16.923], [1.283, 2.048, 22.747], [5.391, 0.294, 22.324], [4.142, 3.797, 20.74], [4.746, 5.539, 17.595], [2.98, 0.39, 17.325], [6.861, 3.795, 20.932], [3.903, 7.109, 18.494], [5.389, 7.295, 22.317], [9.528, 4.256, 11.322], [5.39, 3.796, 22.325], [7.978, 2.047, 21.217], [8.563, 3.482, 16.939], [5.751, 3.167, 18.134], [1.612, 3.798, 20.934], [8.27, 5.562, 19.177], [10.165, 5.562, 17.564], [9.39, 7.296, 20.728], [6.862, 0.296, 20.93], [4.471, 3.711, 14.192], [2.98, 3.35, 16.922], [6.019, 9.691, 13.858], [0.137, 3.797, 22.323], [6.065, 2.799, 13.422], [2.726, 5.549, 21.217], [1.282, 5.55, 22.741], [9.394, 0.301, 20.732], [5.862, 9.844, 15.769], [4.14, 7.295, 20.733], [6.535, 2.044, 22.743], [9.578, 0.371, 18.503], [8.293, 2.076, 19.079], [3.103, 9.296, 19.077], [6.641, 9.378, 17.53], [6.704, 2.505, 15.279], [0.584, 3.436, 15.64], [3.256, 1.893, 19.194], [8.091, 7.852, 16.828], [0.137, 7.297, 22.315], [9.616, 6.727, 15.033], [1.609, 7.298, 20.923], [4.092, 9.045, 22.69], [7.976, 9.046, 21.209], [3.962, 3.846, 18.53], [7.549, 5.564, 15.598], [6.86, 7.297, 20.922], [1.284, 9.044, 22.74], [9.228, 7.251, 18.492], [9.341, 9.048, 22.685], [4.09, 5.55, 22.695], [0.328, 2.316, 18.397], [2.323, 1.168, 14.86], [5.62, 7.987, 18.334], [1.607, 6.955, 14.704], [0.179, 8.738, 18.427], [7.226, 7.445, 11.842], [8.19, 9.107, 19.081], [5.481, 4.838, 15.744], [2.516, 4.549, 14.66]]}, "structure_after_r2SCAN": {"cell_angstrom": [10.5, 10.5, 28.0], "elements": "O O Si O O O O Si Si O O Si O O O Si O O Si Si Si O O Si O O O Si O O Si Si O O O O O Si Si O O O Si Si O O Si O O Si O O O O O O O O O Si O Si Si O O O O Si Si O O Si Hf O O O Hf Hf O O O Hf O Hf O Hf Hf O O Hf Hf O O O O Hf O O O O Hf Hf O Hf Hf O O O O O O O O O Hf Hf Hf Hf O O O O O Hf O O Hf O O O O Hf O O O Hf Hf O O O Hf O O O O O Hg O Hg O Hg Hg", "tags": "10001011101011000110110111110011001110110101000100010101111001010000100011221212111121222222212221121212211211221112122212211111111212221122122111111111", "positions_angstrom": [[0.449, 2.313, 12.439], [0.514, 7.755, 8.051], [7.578, 5.099, 6.09], [5.448, 2.96, 7.444], [1.879, 9.442, 15.314], [6.96, 9.418, 5.873], [9.084, 6.712, 12.269], [9.542, 3.118, 12.456], [2.939, 0.362, 9.598], [1.35, 4.02, 5.505], [3.809, 9.665, 13.456], [0.034, 3.964, 6.49], [1.709, 1.053, 10.425], [5.472, 8.517, 12.152], [3.249, 5.728, 5.736], [6.077, 6.374, 8.344], [7.47, 6.648, 5.516], [9.91, 6.27, 9.815], [0.821, 0.879, 11.752], [3.808, 7.034, 6.5], [8.403, 0.415, 11.843], [7.928, 10.089, 13.117], [5.039, 7.69, 5.671], [8.292, 7.157, 15.298], [1.113, 5.928, 11.889], [9.94, 0.122, 11.478], [7.668, 2.591, 9.496], [5.162, 4.853, 10.769], [6.71, 7.757, 7.777], [0.316, 5.029, 7.681], [7.827, 1.062, 9.179], [3.936, 9.026, 11.879], [4.504, 6.445, 7.874], [2.979, 3.756, 7.577], [5.708, 1.153, 13.208], [3.878, 10.153, 10.739], [9.088, 3.775, 13.855], [4.164, 3.02, 8.401], [10.037, 5.819, 11.355], [1.579, 10.47, 12.833], [4.05, 3.232, 5.253], [2.007, 6.192, 9.496], [5.555, 2.891, 5.838], [2.466, 10.441, 14.172], [9.461, 0.794, 8.684], [3.743, 1.508, 8.809], [9.966, 0.881, 7.154], [7.572, 0.093, 10.522], [0.534, 10.145, 6.842], [2.902, 4.169, 5.986], [2.411, 9.718, 8.581], [5.987, 6.068, 9.952], [6.595, 4.036, 5.326], [8.285, 2.042, 12.3], [0.008, 2.388, 6.878], [7.254, 7.926, 14.366], [6.153, 4.223, 11.854], [3.798, 5.53, 11.42], [2.848, 7.888, 11.537], [0.559, 6.25, 8.692], [9.084, 4.483, 5.924], [4.224, 0.553, 18.815], [1.488, 8.949, 7.495], [4.541, 3.798, 9.743], [8.576, 0.774, 6.344], [6.12, 1.372, 5.662], [6.996, 5.216, 7.625], [7.029, 0.372, 6.599], [2.458, 6.366, 11.052], [2.605, 8.134, 6.61], [6.599, 0.377, 8.223], [6.583, 7.89, 6.152], [2.005, 2.284, 16.763], [2.858, 7.648, 17.084], [6.881, 5.689, 22.792], [1.962, 0.441, 20.986], [2.054, 9.553, 17.332], [3.073, 9.188, 21.268], [3.213, 5.618, 19.247], [9.739, 3.939, 20.788], [8.318, 0.476, 17.163], [7.258, 2.267, 17.212], [5.789, 0.554, 18.301], [9.8, 4.029, 18.668], [4.439, 2.191, 22.756], [9.691, 4.688, 15.506], [0.487, 0.437, 22.373], [4.492, 0.442, 20.792], [9.688, 2.19, 22.748], [3.076, 2.19, 21.277], [8.323, 5.688, 21.264], [9.686, 5.693, 22.744], [6.883, 9.184, 22.793], [0.729, 0.66, 17.392], [1.63, 2.189, 22.8], [5.738, 0.435, 22.377], [4.49, 3.938, 20.793], [5.052, 5.74, 17.578], [3.35, 0.615, 17.325], [7.209, 3.936, 20.985], [4.193, 7.265, 18.562], [5.736, 7.436, 22.371], [9.629, 4.253, 11.351], [5.737, 3.937, 22.378], [8.325, 2.188, 21.27], [8.897, 3.478, 16.911], [6.188, 3.368, 18.34], [1.96, 3.939, 20.987], [8.584, 5.705, 19.21], [10.338, 5.74, 17.428], [9.737, 7.437, 20.781], [7.209, 0.437, 20.983], [4.803, 4.154, 13.973], [3.534, 3.486, 16.894], [6.112, 9.734, 13.827], [0.484, 3.938, 22.376], [6.426, 2.889, 13.415], [3.073, 5.69, 21.27], [1.629, 5.691, 22.794], [9.741, 0.442, 20.786], [5.905, 9.828, 15.755], [4.487, 7.436, 20.786], [6.882, 2.185, 22.797], [9.699, 0.37, 18.608], [8.75, 2.174, 19.105], [3.444, 9.472, 19.074], [6.874, 9.478, 17.41], [6.757, 2.686, 15.384], [1.052, 3.721, 15.423], [3.595, 2.055, 19.224], [8.365, 7.933, 16.772], [0.484, 7.438, 22.368], [9.903, 6.732, 14.937], [1.956, 7.439, 20.976], [4.439, 9.186, 22.743], [8.323, 9.187, 21.262], [4.368, 4.01, 18.602], [7.812, 5.615, 15.498], [7.207, 7.438, 20.975], [1.631, 9.185, 22.793], [9.462, 7.369, 18.483], [9.688, 9.189, 22.738], [4.438, 5.691, 22.748], [0.984, 3.191, 18.27], [2.57, 1.388, 14.853], [5.886, 8.169, 18.365], [1.363, 6.963, 15.802], [0.456, 8.733, 18.321], [7.262, 7.409, 11.821], [8.445, 9.189, 19.098], [5.463, 5.179, 15.687], [2.856, 3.916, 14.34]]}, "run_times": ["melt and quench of 2 cells with the learned potential PET-MAD, 64 runs (152 atoms): 1,968 to 5,319 s each on 4 vCPUs (AMD EPYC, Intel Xeon).", "r²SCAN relaxation, 122 runs (152 atoms): 125 to 1,780 s each on 16 vCPUs (AMD EPYC, Intel Xeon).", "HSE06 single point, 4 runs (152 atoms): 335 to 426 s each on 16 vCPUs (AMD EPYC)."]}